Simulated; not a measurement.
{"formula": "Y2ZrIn", "space_group": "P4/mmm", "property": "orbital make-up of the electronic states", "method": {"name": "r²SCAN, with Löwdin's projections of the states", "program": "our DFT code", "known_error": "In our tests on 61 crystals, our DFT code and VASP agreed within 0.05 eV on a centre and 1 point on a share nine times in ten, but another choice of orbitals often changes a share by 10 to 60% of itself, and typically moves a centre by 0.1 eV, or by 0.3 for an early metal's d and 0.7 for a metal's p."}, "notes": ["Our DFT code projects the states on free atoms' orbitals, made orthogonal by Löwdin's method, and our own script averages over energy, so counts and shares are approximate.", "A shell's centre is the mean energy of the middle 80% of its filled states, over all its element's atoms, and its marks are the means around their 10% and 90% points. Its count includes its share of the bonds, so a formally empty shell has one too.", "Energies are from the Fermi level, and states are counted down to −17 eV. A shell may have gaps between its marks, so its centre is a mean and needn't be a level. Weight in a distant band can pull a mark far out, and the centre too.", "Densities of states are of both spins, and are converged to about 5%, except beside narrow peaks and in dips. Those at the Fermi level are averaged over about 0.1 eV, so beside a steep edge they take in its tail.", "The rest of the states lies in shells that aren't named, such as most elements' outer s, or in no orbital, as between the atoms. Most metals' empty p shells aren't projected on, so their neighbours' counts and shares take in part of that weight.", "The d shell of Y is wide enough to take in part of the neighbours' states, so its weight in the filled states and at the Fermi level can be too high.", "These states are calculated without spin–orbit coupling, which would split In 5p."], "caution": "The crystal's structure or ground state is in some doubt; see the notes after the results.", "values": {"filled_shells": {"Y 4d": {"electrons_per_atom": 2.1, "centre_eV": -1.43, "lower_mark_eV": -4.0, "upper_mark_eV": -0.4}, "Zr 4d": {"electrons_per_atom": 3.0, "centre_eV": -1.03, "lower_mark_eV": -2.0, "upper_mark_eV": -0.4}, "In 5s": {"electrons_per_atom": 1.2, "centre_eV": -5.76, "lower_mark_eV": -7.3, "upper_mark_eV": -3.0}, "In 5p": {"electrons_per_atom": 2.3, "centre_eV": -2.02, "lower_mark_eV": -4.9, "upper_mark_eV": -0.5}}, "states_at_the_fermi_level_per_eV_per_atom": 0.66, "mean_states_per_eV_per_atom_in_ranges_from_the_fermi_level": {"−1.5 to 0 eV": 1.07, "−0.3 to 0 eV": 0.57, "0 to 0.3 eV": 0.93, "0 to 1.5 eV": 0.91}, "shares_at_the_fermi_level_percent": {"Y 4d": 52, "Zr 4d": 24, "In 5p": 13, "In 5s": 1, "the rest": 10}, "states_at_the_fermi_level_per_eV_per_atom_of_its_element": {"Y 4d": 0.7, "Zr 4d": 0.64, "In 5s": 0.019, "In 5p": 0.35}}, "structure": {"cell": {"a": 3.592, "c": 8.547}, "sites": [["Y", "2g", 0, 0, 0.26], ["Zr", "1c", 0.5, 0.5, 0], ["In", "1d", 0.5, 0.5, 0.5]], "relaxed_in": "r²SCAN", "starting_structure": "a calculated one from the Alexandria database"}, "ground_state": {"method": "r²SCAN", "program": "our DFT code", "energy_above_hull_meV_per_atom": 128, "magnetic_order": "antiferromagnetic"}, "notes_on_the_results": {"notes": ["Within 1.5 eV of the Fermi level the density of states, per eV and atom and averaged over about 0.1 eV, is highest (1.69) at −0.90 eV. It stays above half of that from −1.48 to −0.48 eV. Within 1.5 eV of the Fermi level it is lowest (0.56) at −0.20 eV.", "The remaining notes are on the crystal's structure and ground state.", "Only some starts reach its moments, and DFT often gives such a metal moments that the real one lacks, so this one's may not be real."]}, "run_times": {"this_property": ["Our DFT code, r²SCAN single point with density of states (8 atoms, 196 k-points, 1,352-point k-mesh for the density of states, spin-polarised): 21 s on 16 vCPUs (Intel Xeon)."]}}